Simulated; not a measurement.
{"film": "amorphous In–Ga–Zn oxide (In:Ga:Zn = 1:4:1)", "defect": "one H in an oxygen vacancy", "method": "Plane-wave PAW DFT in VASP 6.6.1, with the potentials In_d, Ga_d_GW, Zn, O and H, at 450 eV, in a periodic amorphous cell of about 72 metal atoms, made self-consistent at the one k-point (¼, ¼, ¼). Each run begins with a rough one in PBEsol, which in a charged cell gives a BRMIX warning, as it starts from neutral atoms. Every run is a single point at a structure that r²SCAN relaxed in our DFT code, in a cell that a learned potential had quenched. A defect's structure is a minimum from a search about one site. It needn't be the lowest there, nor its charge the stable one. The cell has one defect for about 100 O, and a uniform background cancels any charge. Its O are matched to the perfect film's by the least movement, which also names any vacant site, and a distance from the defect is from the nearest of that site and its H. r²SCAN and LAK are meta-GGAs, and HSE06 is a screened hybrid. A shift is a core electron's binding energy, as XPS sees it, less its element's mean in the perfect cell. An initial-state shift has no hole, and is that of the depth of r²SCAN's 1s level, for the metals too. A shift with the hole comes from the cost in total energy of taking an electron from one atom's O 1s, In 3d, Ga 2p or Zn 2p shell and out of the cell, while the valence electrons relax, without spin, and the atoms and the other core electrons are held. That cost less the 1s level's depth is set against its mean over eight O, or two atoms of that metal, drawn at random from the perfect cell, and the difference is added to the initial-state shift. A defect's cell is aligned with the perfect one on the levels of the half of the atoms that lie furthest from the defect. The atoms described are any hydroxyl's O, the nearest metal to any H on metal and, where electrons are trapped, the nearby metal or pair of metals whose spheres gain most s electrons in r²SCAN. Beside an H, those must also match the metals that hold the electrons in our DFT code. If that leaves no O or no metal, the most changed one is added, which is that within 4 Å whose 1s level the defect moves most, up or down. In, Ga and Zn count as bonded to O within 2.65, 2.35 and 2.5 Å, and to H within 2.45, 2.2 and 2.25, and H to O within 1.3.", "film's_making": "The film is modelled by 8 cubic, periodic and stoichiometric cells of 174 atoms, with no surface and no hydrogen of their own. A learned potential cooled each from a melt, at 10 K/ps from 1,900 to 700 K, at no pressure. r²SCAN relaxed the cells to zero pressure, though a cube keeps a shear stress of about 1 GPa, and aged them: it put a vacancy (neutral, and +2) or a proton at each O, or a hydride beside each metal atom, relaxed, undid that and relaxed again, and kept any form that was over 0.04 eV lower with no O–O or metal–metal bond. A wider search can still find lower ones. A sputtered or ALD film isn't made so, and its structure may differ.", "known_errors": "An initial-state shift can have the wrong sign beside a defect: in our first 450 or so defects, r²SCAN's hole added 0.4 to 1.0 eV at a hydroxyl, and took 0.3 to 1.0 eV from a metal with trapped electrons, 0.2 ± 0.1 from a hydride's metal and 0.1 ± 0.2 from an O beside a vacancy. Beside a charged defect that was alone, with no free carriers, the shifts would be roughly 0.2 eV higher for each positive charge and lower for each negative one, which can be 100% of them, and that isn't added. The few drawn atoms leave the zero of the shifts with a hole unsure by about 0.04 eV, or 8% of a shift of 0.5 eV. In five defects' cells, a cutoff of 600 eV or four k-points moved r²SCAN's shifts by at most 0.01 eV, or 2% of their mean size. Between gases, such shifts were within about 5% of those of PySCF with all electrons, though each metal had only two or three gases. No larger cell was tried, and no second code has repeated a film.", "lab_check": "Against hydroxyls' measured O 1s shifts in eight crystalline hydroxides and oxyhydroxides, r²SCAN's were 14% (0.16 eV) off on average, mostly too small, which passes our bar of 25%. LAK's and HSE06's were 12% off. In amorphous InGaZnO₄, ZnGa₂O₄ and ZnAl₂O₄, seven separations of O 1s from a metal's line, less the same in that metal's own oxide, were 92% (0.23 eV) off in r²SCAN, which misses that bar, though the sources themselves scatter by 0.1 to 0.3 eV. The shifts of metal–metal bonds in GaSe and InSe had the right sign and were 33% too small, but are too few for a test. No shift at a vacancy or a hydride was checked.", "series": "XPS shifts: single H atoms in oxygen vacancies in amorphous In–Ga–Zn oxide (In:Ga:Zn = 1:4:1)", "cell": {"name": "cell 1, site 158", "atoms_with_no_defect": "In12 Ga48 Zn12 O102", "side_Å": 12.91, "film's_density_g/cm³": 5.53}, "charge": "−1", "hydrogen_is": "H on metal", "metals_about_the_vacant_site_in_the_perfect_film": "InGa2", "atoms_within_4_Å_of_the_defect_or_described_below,_by_their_numbers_in_this_cell,_xyz_in_Å": "the vacant site: 0.51 -0.24 1.19; H 173: 0.00 0.00 0.00; Ga 55: -1.42 -0.56 0.02; Ga 25: 2.18 0.03 1.04; In 1: 0.24 -0.37 2.94; O 141: 2.32 0.13 -0.91; O 115: -1.49 -1.35 2.21; O 113: -2.01 0.07 -1.71; O 132: -2.57 0.70 0.91; O 159: 0.34 -1.49 -2.38; O 82: -0.04 2.60 1.54; O 110: -1.72 -2.39 -0.31; Ga 19: -0.66 -0.06 -2.95; Ga 16: 2.14 -1.66 -1.50; O 85: 2.81 1.84 1.35; O 145: 1.55 1.12 3.79; Ga 45: 1.52 2.51 2.53; O 172: 1.26 -2.97 -0.50; O 83: 1.35 -1.85 3.93; O 146: 3.64 -0.50 2.17; O 134: -1.55 1.04 3.48; Ga 53: -1.78 2.09 1.90; Ga 26: 2.15 1.30 -2.33; Ga 49: -0.50 -3.02 -1.63; Ga 51: 3.07 -1.87 3.22; O 116: 0.70 1.11 -3.48; Ga 36: -3.09 -0.35 2.60; In 3: -3.20 1.72 -1.49", "about_this_form": ["A wider search in r²SCAN has since found a lower form at this site and charge.", "Its H is bonded as at charge +1, and metals nearby trap the two further electrons. Except in Ga-rich films with no In, such forms nearly always lie over their site's form at +1 in HSE06, even with the Fermi level at the conduction edge."], "atoms": [{"line": "O 1s of atom 146", "is": "the most changed O within 4 Å", "neighbours_(and_how_many_O_each_metal_has)": "Ga at 1.82 Å (4 O), Zn at 1.90 Å (4 O), Ga at 1.92 Å (3 O)", "from_the_defect_Å": 3.29, "in_the_perfect_film": "Ga at 1.82 Å (4 O), Ga at 1.84 Å (4 O), Zn at 1.94 Å (4 O)", "moved_from_there_Å": 0.28, "initial-state_shift_in_r²SCAN_eV": -0.43, "of_which_the_change_from_the_perfect_film_eV": -0.45, "shift_with_the_hole_eV": {"r²SCAN": -0.59, "LAK": -0.66, "HSE06": -0.63}}, {"line": "Ga 2p of atom 55", "is": "the nearest metal to an H on metal", "neighbours": "O at 1.88, 1.92, 1.93 and 2.32 Å; H at 1.53 Å; nearest metal Ga at 3.08 Å", "from_the_defect_Å": 1.53, "in_the_perfect_film": "O at 1.87, 1.87, 1.95, 1.95 and 2.15 Å; nearest metal Ga at 3.06 Å", "moved_from_there_Å": 0.45, "initial-state_shift_in_r²SCAN_eV": -0.32, "of_which_the_change_from_the_perfect_film_eV": -0.29, "shift_with_the_hole_eV": {"r²SCAN": -0.49, "LAK": -0.49, "HSE06": -0.54}}, {"line": "Ga 2p of atom 25", "is": "a metal with a share of the trapped electrons", "neighbours": "O at 1.92, 1.94 and 1.96 Å; nearest metal In at 2.74 Å", "from_the_defect_Å": 1.7, "in_the_perfect_film": "O at 1.83, 1.84, 1.85 and 1.87 Å; nearest metal Ga at 3.00 Å", "moved_from_there_Å": 0.32, "s_electrons_gained_in_r²SCAN": 0.15, "initial-state_shift_in_r²SCAN_eV": 0.01, "of_which_the_change_from_the_perfect_film_eV": -0.18, "shift_with_the_hole_eV": {"r²SCAN": -0.55, "LAK": -0.58, "HSE06": -0.58}}, {"line": "In 3d of atom 1", "is": "a metal with a share of the trapped electrons", "neighbours": "O at 2.10, 2.12, 2.16 and 2.35 Å; nearest metal Ga at 2.74 Å", "from_the_defect_Å": 1.77, "in_the_perfect_film": "O at 2.07, 2.11, 2.12, 2.18, 2.25 and 2.33 Å; nearest metal Ga at 3.22 Å", "moved_from_there_Å": 0.52, "s_electrons_gained_in_r²SCAN": 0.1, "initial-state_shift_in_r²SCAN_eV": 0.01, "of_which_the_change_from_the_perfect_film_eV": 0.29, "shift_with_the_hole_eV": {"r²SCAN": -0.49, "LAK": -0.49, "HSE06": -0.56}}], "other_atoms_within_4_Å": {"columns": "the atom (and its neighbours), its distance from the defect in Å, its initial-state shift in r²SCAN, and the change in that from the perfect film, in eV", "rows": ["O 141 (Ga3) 2.50 0.31 -0.23", "O 115 (In2Ga2) 2.50 -0.15 0.10", "O 113 (InGa2) 2.63 0.00 -0.20", "O 132 (Ga3, was InGa3) 2.81 0.08 -0.06", "O 159 (Ga3) 2.83 -0.30 0.04", "O 82 (Ga2Zn) 2.91 0.37 0.14", "O 110 (InGa2) 2.96 -0.22 0.05", "Ga 19 (4 O) 3.03 0.38 0.06", "Ga 16 (5 O) 3.09 -0.40 0.02", "O 85 (Ga3Zn) 3.11 0.35 -0.06", "O 145 (InGa2) 3.11 -0.56 -0.11", "Ga 45 (4 O) 3.22 0.12 0.13", "O 172 (Ga3) 3.27 -0.63 0.14", "O 83 (InGa2) 3.29 -0.20 -0.19", "O 134 (InGa3, was InGa2) 3.33 0.22 0.08", "Ga 53 (4 O) 3.33 0.07 0.17", "Ga 26 (4 O) 3.43 0.28 0.03", "Ga 49 (5 O) 3.46 -0.28 0.09", "Ga 51 (4 O) 3.65 -0.39 -0.08", "O 116 (Ga3) 3.72 0.56 0.01", "Ga 36 (6 O, was 5 O) 3.87 0.02 0.17", "In 3 (4 O, was 5 O) 3.93 0.18 0.06"]}, "initial-state_shifts_in_r²SCAN_of_the_cell's_101_O": {"mean_change_from_the_perfect_film_of_the_14_within_4_Å_eV": -0.05, "greatest_eV": {"here": 1.09, "at_the_same_sites_in_the_perfect_film": 1.32}, "number_over_+0.8_eV": {"here": 2, "at_the_same_sites_in_the_perfect_film": 2}}, "rough_addition_to_the_shifts_beside_the_defect_if_it_were_alone,_with_no_background_or_free_carriers,_as_a_point_charge_in_the_film's_calculated_static_permittivity_eV": -0.22, "mean_seconds_for_one_hole_on_16_vCPUs,_with_the_last_two_starting_from_r²SCAN's_orbitals": {"the start in PBEsol": 296, "r²SCAN": 468, "LAK": 492, "HSE06": 2877}, "run_times": ["r²SCAN ground state, with core levels and field gradients, in VASP, 2 runs (174 atoms): 453 to 576 s each on 16 vCPUs (AMD EPYC).", "single points with a core hole in r²SCAN, then LAK, then HSE06, in VASP, 4 runs (174 atoms): 3,617 to 4,569 s each on 16 vCPUs (AMD EPYC, Intel Xeon).", "LAK ground state, with core levels and field gradients, in VASP (174 atoms): 695 s on 16 vCPUs (Intel Xeon).", "HSE06 ground state, with core levels and field gradients, in VASP (174 atoms): 3,287 s on 16 vCPUs (AMD EPYC)."]}